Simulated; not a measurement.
{"formula": "Hf2N2S", "space_group": "P-3m1", "property": "a calculation that gave no result", "of": {"calculation": "the study of a defect in HSE06", "settings": {"put": "Er", "on": "Hf"}}, "method": {"name": "the study of a defect in HSE06, for the crystal as relaxed in r²SCAN", "program": "VASP 6.6.1"}, "notes": ["The remaining notes are on the crystal's structure and ground state.", "A real form can lie above another if it is made at high pressure or temperature. DFT can also misrank two forms, as r²SCAN puts rutile above anatase, and hcp Co above bcc.", "The gap in r²SCAN is typically 20 to 30% too narrow, by our tests."], "caution": "The crystal's structure or ground state is in some doubt; see the notes after the results.", "structure": {"cell": {"a": 3.579, "c": 6.418}, "sites": [["Hf", "2d", "1/3", "2/3", 0.2966], ["N", "2d", "1/3", "2/3", 0.6342], ["S", "1a", 0, 0, 0]], "relaxed_in": "r²SCAN", "starting_structure": "a calculated one from the Materials Project"}, "ground_state": {"method": "r²SCAN", "program": "our DFT code", "energy_above_hull_meV_per_atom": 15, "magnetic_order": "none"}, "notes_on_the_results": {"notes": ["Not enough of the hybrid's runs finished soundly to give an energy.", "The remaining notes are on the crystal's structure and ground state.", "The crystal lies 15 meV per atom above another structure of this formula, one built by analogy with a form of Zr₂N₂S, in space group P6_3/mmc."]}, "run_times": {"this_calculation": ["Our DFT code, r²SCAN single point (5 atoms, 196 k-points): 5 s on 4 vCPUs (AMD EPYC).", "Our DFT code, HSE06 single point (5 atoms, 243 k-points): 13 s on 16 vCPUs (AMD EPYC).", "Our DFT code, r²SCAN single point with band energies (5 atoms, 320 k-points, bands at 4 k-points): 5 s on 4 vCPUs (AMD EPYC).", "Our DFT code, r²SCAN DFPT Γ-point phonons, permittivity and Born charges with their ground state (5 atoms, 243 k-points, further k-points of its own for the field's response): 32 s on 4 vCPUs (AMD EPYC).", "pydefect, finite-size charge corrections, 10 runs: 2 to 3 s each on 4 vCPUs (AMD EPYC), summing to 22 s."]}}